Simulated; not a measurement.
{"formula": "Cs2TeOF4", "space_group": "Cmcm", "property": "phonon spectrum", "method": {"name": "harmonic phonons by finite displacements in r²SCAN", "program": "Our DFT code for the forces and phonopy 4.13 for the interpolation, with our own scripts for the force constants and sums", "known_error": "In our tests of r²SCAN, 11 of 136 crystals with a measured structure had an imaginary mode, and in 7 crystals whose lowest mode was at 20i to 73i cm⁻¹, VASP's lay within 9 cm⁻¹ of it."}, "notes": ["The force constants are from frozen waves at 6 distinct wavevectors, on a superlattice that is at least 13 Å across.", "The LO–TO splitting is from Born charges and ε∞ found by perturbation theory in our DFT code with r²SCAN.", "The optical frequencies at Γ are without the shift of the longitudinal modes.", "The zone's boundary is listed only where a wave doubles the cell.", "The dispersion's lines are in the reciprocal axes of the conventional cell, and run from Γ up to the wave that doubles the primitive cell. A point with * is interpolated, which is least sure for the lowest branches, and can make a real mode imaginary. At ζ = 0 the longitudinal modes have their shift for that direction.", "A negative frequency is an imaginary one.", "Wavevectors q are in the reciprocal axes of the conventional cell. After ≡ comes the shortest equivalent one.", "The values leave out spin–orbit coupling.", "The remaining notes are on the crystal's structure and ground state.", "The gap of a halide in r²SCAN is typically 25 to 35% too narrow, by our tests."], "caution": "Some of these results are doubtful; see the notes after them.", "values": {"has_imaginary_modes": true, "most_imaginary_frequency_cm-1": -22, "most_imaginary_at": "q = (1, 0, 0) ≡ (0, 1, 0)", "highest_frequency_cm-1": 853, "optical_frequencies_at_gamma_cm-1": [34, 36, 38, 50, 51, 52, 52, 57, 62, 62, 66, 67, 69, 78, 78, 79, 84, 86, 87, 96, 96, 101, 106, 132, 136, 171, 177, 187, 194, 227, 259, 308, 315, 320, 322, 340, 343, 349, 366, 379, 382, 437, 452, 836, 836], "highest_longitudinal_frequency_at_gamma_cm-1": 853, "frequencies_at_zone_boundary_cm-1": {"q = (1, 0, 0) ≡ (0, 1, 0)": [-22, 19, 27, 38, 39, 40, 53, 53, 53, 55, 56, 56, 61, 65, 68, 73, 75, 80, 83, 84, 86, 94, 97, 102, 103, 105, 131, 138, 167, 177, 190, 193, 256, 256, 309, 312, 319, 325, 336, 349, 352, 361, 378, 383, 439, 451, 837, 853], "q = (1/2, 1/2, 0)": [18, 28, 36, 39, 44, 50, 55, 56, 57, 61, 64, 65, 65, 68, 68, 73, 75, 76, 83, 83, 86, 88, 88, 91, 98, 101, 138, 146, 170, 174, 180, 188, 232, 245, 311, 312, 329, 332, 340, 359, 369, 381, 384, 427, 439, 447, 836, 838], "q = (0, 0, 1/2)": [29, 29, 37, 37, 42, 42, 55, 55, 55, 55, 69, 69, 69, 69, 73, 73, 73, 73, 80, 80, 83, 83, 93, 93, 105, 105, 132, 132, 180, 180, 181, 181, 239, 239, 318, 318, 322, 322, 345, 345, 379, 379, 406, 406, 453, 453, 836, 836], "q = (1, 0, 1/2) ≡ (0, 1, 1/2)": [36, 36, 40, 40, 46, 46, 56, 56, 56, 56, 61, 61, 65, 65, 75, 75, 75, 75, 82, 82, 85, 85, 93, 93, 105, 105, 133, 133, 179, 179, 181, 181, 238, 238, 318, 318, 322, 322, 345, 345, 379, 379, 396, 396, 438, 438, 841, 841], "q = (1/2, 1/2, 1/2)": [36, 36, 44, 44, 46, 46, 48, 48, 50, 50, 60, 60, 66, 66, 67, 67, 82, 82, 85, 85, 88, 88, 92, 92, 98, 98, 139, 139, 171, 171, 181, 181, 236, 236, 312, 312, 328, 328, 351, 351, 375, 375, 403, 403, 440, 440, 836, 836]}, "dispersion_cm-1": {"(ζ, 0, 0)": {"ζ = 0": [0, 0, 0, 34, 36, 38, 50, 51, 52, 52, 57, 62, 63, 66, 67, 69, 78, 78, 79, 84, 87, 96, 96, 100, 106, 115, 132, 136, 171, 177, 187, 194, 227, 259, 308, 315, 323, 324, 340, 343, 366, 379, 382, 437, 452, 462, 836, 836], "ζ = 1/2*": [16, 29, 35, 41, 43, 50, 54, 55, 58, 62, 63, 63, 66, 68, 69, 73, 74, 78, 81, 83, 83, 89, 89, 91, 98, 101, 138, 146, 170, 174, 180, 188, 232, 245, 311, 312, 329, 333, 340, 359, 369, 381, 384, 423, 437, 454, 835, 839], "ζ = 1": [-22, 19, 27, 38, 39, 40, 53, 53, 53, 55, 56, 56, 61, 65, 68, 73, 75, 80, 83, 84, 86, 94, 97, 102, 103, 105, 131, 138, 167, 177, 190, 193, 256, 256, 309, 312, 319, 325, 336, 349, 352, 361, 378, 383, 439, 451, 837, 853]}, "(0, ζ, 0)": {"ζ = 0": [0, 0, 0, 34, 36, 38, 50, 51, 52, 52, 57, 61, 62, 66, 69, 71, 78, 78, 84, 86, 87, 96, 96, 101, 105, 106, 132, 136, 171, 177, 187, 194, 253, 259, 308, 315, 320, 323, 340, 343, 349, 366, 379, 382, 437, 453, 836, 853], "ζ = 1/2*": [3, 15, 16, 25, 40, 43, 47, 51, 52, 55, 57, 61, 61, 67, 69, 71, 76, 77, 82, 86, 88, 97, 98, 100, 104, 105, 131, 137, 169, 177, 188, 194, 254, 258, 309, 313, 319, 324, 338, 346, 351, 364, 378, 382, 438, 452, 837, 853], "ζ = 1": [-22, 19, 27, 38, 39, 40, 53, 53, 53, 55, 56, 56, 61, 65, 68, 73, 75, 80, 83, 84, 86, 94, 97, 102, 103, 105, 131, 138, 167, 177, 190, 193, 256, 256, 309, 312, 319, 325, 336, 349, 352, 361, 378, 383, 439, 451, 837, 853]}, "(0, 0, ζ)": {"ζ = 0": [0, 0, 0, 34, 38, 42, 50, 51, 52, 52, 57, 61, 62, 67, 67, 69, 78, 78, 79, 84, 86, 96, 96, 101, 106, 109, 132, 136, 171, 177, 187, 194, 227, 259, 310, 315, 320, 323, 340, 349, 366, 379, 382, 437, 452, 454, 836, 836], "ζ = 1/4*": [14, 22, 32, 39, 40, 42, 50, 50, 52, 57, 58, 61, 65, 69, 71, 74, 76, 77, 78, 83, 84, 91, 95, 99, 105, 106, 132, 134, 174, 178, 185, 189, 230, 252, 314, 316, 321, 323, 341, 348, 379, 379, 381, 428, 453, 454, 836, 836], "ζ = 1/2": [29, 29, 37, 37, 42, 42, 55, 55, 55, 55, 69, 69, 69, 69, 73, 73, 73, 73, 80, 80, 83, 83, 93, 93, 105, 105, 132, 132, 180, 180, 181, 181, 239, 239, 318, 318, 322, 322, 345, 345, 379, 379, 406, 406, 453, 453, 836, 836]}}, "density_of_states": {"bin_width_cm-1": 50, "percent_of_modes": [13, 38, 7, 8, 4, 0, 11, 8, 5, 1, 0, 0, 0, 0, 0, 0, 4, 0], "percent_imaginary": 0.1}, "mean_frequency_cm-1": null, "zero_point_energy_meV_per_atom": null, "vibrational_entropy_J_per_K_mol_atoms": null, "isochoric_heat_capacity_J_per_K_mol_atoms": null}, "structure": {"cell": {"a": 6.692, "b": 14.465, "c": 7.241}, "sites": [["Cs", "4c", 0, 0.0597, 0.25], ["Cs", "4c", 0, 0.741, 0.25], ["Te", "4c", 0, 0.3927, 0.25], ["O", "4c", 0, 0.2684, 0.25], ["F", "16h", 0.2242, 0.3901, 0.0507]], "relaxed_in": "r²SCAN", "starting_structure": "a measured one from the Crystallography Open Database"}, "ground_state": {"method": "r²SCAN", "program": "our DFT code", "energy_above_hull_meV_per_atom": 0, "magnetic_order": "none"}, "notes_on_the_results": {"notes": ["There are imaginary modes at 1 of the 6 wavevectors that were calculated. The lowest calculated mode is 22i cm⁻¹ at the zone-boundary point q = (1, 0, 0) ≡ (0, 1, 0). It has 47% of its kinetic energy on Cs, 37% on F and 15% on O. O moves furthest. So the crystal would probably distort at 0 K, unless zero-point motion prevents it. Heat can make such a structure stable, which harmonic phonons can't show.", "The sums over the modes don't count as values, since they need every mode to be real. With every imaginary mode, which is 0.1% of all, taken as a real one of the same size, the sums over the zone give a mean frequency of 193 cm⁻¹, a zero-point energy of 35.9 meV per atom, and at 298 K an entropy of 38.5 and a heat capacity of 22.4 J/(K·mol of atoms). The lowest gap in the spectrum runs from 115 to 131 cm⁻¹."]}, "run_times": {"this_property": ["Our DFT code, r²SCAN single point, 15 runs (16 atoms, 48 k-points): 24 to 37 s each on 4 vCPUs (AMD EPYC), summing to 8.1 min.", "Our DFT code, r²SCAN single point, 47 runs (32 atoms, 24 k-points): 13 to 26 s each on 16 vCPUs (AMD EPYC), summing to 14 min.", "Our DFT code, r²SCAN DFPT permittivity and Born charges with their ground state (16 atoms, 36 k-points, further k-points of its own for the field's response): 13 s on 16 vCPUs (AMD EPYC).", "phonopy, phonon spectrum and thermal properties from given force constants (16 atoms): 4 s on 4 vCPUs (AMD EPYC).", "phonopy, phonon density of states from given force constants (16 atoms): 3 s on 4 vCPUs (AMD EPYC).", "phonopy, phonon dispersion from given force constants (16 atoms): 2 s on 4 vCPUs (AMD EPYC).", "Together these used 4.3 vCPU-hours."]}}